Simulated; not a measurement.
{"formula": "K4EuSi3O9", "space_group": "Ama2", "property": "Mössbauer parameters", "of": {"nucleus": "151Eu"}, "method": {"name": "r²SCAN", "program": "dft", "known_error": "In our tests its isomer shifts missed 26 measured ones by 1.3 mm/s on average, of a range of 14."}, "notes": ["The parameters are for atoms at rest. Velocities are for the γ ray of 21.54 keV. The coupling is eQVzz, for the ground level's tabulated quadrupole moment Q of +903 mb (Stone, IAEA, INDC(NDS)-0833, 2021).", "The isomer shift is against EuF₃, from the density at the nucleus by a straight line that is fitted to the measured shifts of 26 sites. It spreads the shifts of Eu(II) about half as widely again as they are measured. For Eu(III) it has held only in oxides and a fluoride. Beside Cl and Br, r²SCAN left that ion partly divalent, and its shift 4 mm/s too low. We haven't compared this nucleus's calculated couplings with measured ones.", "Spin–orbit coupling is left out, which can move the gradients at and beside Eu. In our tests it moved some heavy elements' by next to nothing, and Bi's in Bi₂Se₃ by over half.", "The gradients are those of the magnetic state, whose order, uneven filling of the orbitals or slight distortion can give a site a gradient or an asymmetry that the structure's symmetry forbids.", "The remaining notes are on the crystal's structure and ground state.", "r²SCAN can make the volume of a compound of divalent Eu 5% too small.", "r²SCAN puts europium's filled 4f states too high, so the real gap may be much wider than r²SCAN's.", "r²SCAN can choose the wrong magnetic order, or give one to a crystal that really has none."], "caution": "The crystal's structure or ground state is in some doubt; see the notes after the results.", "structure": {"cell": {"a": 10.996, "b": 7.935, "c": 11.912}, "sites": [["K", "4a", 0, 0, 0], ["K", "4a", 0, 0, 0.4423], ["K", "4b", 0.25, 0.0535, 0.6552], ["K", "4b", 0.25, 0.2236, 0.947], ["Eu", "4b", 0.25, 0.4902, 0.7083], ["Si", "4b", 0.25, 0.2752, 0.4079], ["Si", "8c", 0.0316, 0.3055, 0.2294], ["O", "4a", 0, 0, 0.6839], ["O", "4b", 0.25, 0.0733, 0.4187], ["O", "4b", 0.25, 0.3774, 0.5233], ["O", "8c", 0.0899, 0.2817, 0.7759], ["O", "8c", 0.1039, 0.2144, 0.1301], ["O", "8c", 0.1286, 0.3385, 0.3357]], "relaxed_in": "r²SCAN", "starting_structure": "a guess, made by putting other elements into another crystal's structure, and relaxing or resizing it with learned potentials"}, "values": {"sites": {"Eu": {"isomer_shift_mm_per_s": -13.6, "quadrupole_coupling_mm_per_s": -12.96, "Vzz_1e21_V_per_m2": -10.3, "asymmetry": 0.29, "Vzz_axis": "at 37° to its shortest bond (to O)"}}}, "ground_state": {"method": "r²SCAN", "program": "dft", "energy_above_hull_meV_per_atom": 0, "magnetic_order": "ferromagnetic", "kind_of_order_is_decided_in_this_method": false}, "notes_on_the_results": {"notes": ["No hyperfine field is given, since in our tests at Eu and Gd its contact part was 3 to 8 times the whole measured field.", "The remaining notes are on the crystal's structure and ground state.", "The magnetic order is undecided, since the lowest states are too close to rank with confidence."]}, "run_times": {"this_property": ["r²SCAN single point with electric field gradients (34 atoms, 96 k-points, spin-polarised): 2.8 min on 16 vCPUs (Intel Xeon)."]}}